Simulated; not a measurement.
{"formula": "ZnGa2Se4", "space_group": "I-4", "property": "the band gap in LAK, TASK, mTASK or HLE17, semilocal stand-ins for a hybrid", "method": {"name": "a meta-GGA made for gaps, starting from the crystal as relaxed in r²SCAN", "program": "VASP 6.6.1", "settings": {"functional": "TASK"}, "run_in": "TASK", "in_general": "Each meta-GGA is self-consistent on the ground state's structure and magnetic order, without spin–orbit coupling. Against measured gaps, our mean signed errors for s–p semiconductors and for insulators over 4.5 eV were: TASK +0.1 and −0.5 eV, mTASK +0.4 and +0.5, LAK −0.2 and −2.4, HLE17 −0.3 and −1.7, and r²SCAN −0.6 and −2.5. All were low for oxides with empty d shells, and TASK averaged −0.7 in oxides and fluorides. VASP gives the levels, and our own scripts find the band edges. Any check in GPAW calls Libxc through a wrapper of our own for LAK and HLE17, and makes some of its PAW files afresh."}, "structure": {"cell": {"a": 5.569, "c": 10.929}, "sites": [["Zn", "2a", 0, 0, 0], ["Ga", "2b", 0, 0, 0.5], ["Ga", "2c", 0, 0.5, 0.25], ["Se", "8g", 0.2362, 0.257, 0.6322]], "relaxed_in": "r²SCAN", "starting_structure": "a calculated one from the Materials Project"}, "values": {"band_gap_in_TASK_in_eV": 2.85, "excess_of_the_least_direct_gap_over_the_band_gap_in_TASK_in_eV": 0}, "notes_on_the_results": {"notes": ["Band gap in TASK, by VASP, on the structure that r²SCAN gave: 2.85 eV, direct, at Γ.", "Band gap in r²SCAN itself, by our DFT code in the ground state: 2.04 eV, direct, at Γ."]}, "run_times": {"this_calculation": ["VASP, TASK ground state and band-edge search (7 atoms, 4×4×4 k-mesh): 2.0 min on 16 vCPUs (AMD EPYC)."]}}